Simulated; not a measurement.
{"formula": "Fe2Pd8Bi", "space_group": "C2/m", "property": "plasma frequency and Fermi velocity", "method": {"name": "r²SCAN", "program": "The DFT code and BoltzTraP2 26.3.1", "known_error": "In our tests on 28 metals, its plasma frequencies missed the measured ones by 13% in the median and were mostly too high, most of all in the magnets Fe and FeSn, at 1.7 and 2.6 times the measured."}, "notes": ["BoltzTraP2 interpolated the bands from 7352 irreducible k-points. The sums over the Fermi surface are at 300 K, without spin–orbit coupling. The plasma frequency is Drude's, unscreened. All electrons are taken to have one mean free path λ, which isn't calculated. Correlations that make electrons heavier are left out.", "These are the figures of the magnetic order that is given, and can change much with that order.", "The remaining notes are on the crystal's structure and ground state.", "r²SCAN puts the magnetic metals Cr, Fe and Co too low in energy beside many of their compounds, so one that has been made can seem unstable, most of all where that element is among its competing phases.", "r²SCAN can give a metal moments that are too large, or that the real one lacks, and can choose the wrong order."], "values": {"plasma_frequency_eV": 3.64, "rms_fermi_velocity_1e5_m_per_s": 3.85, "resistivity_times_mean_free_path_1e-16_ohm_m2": 17.0, "lowest_plasma_frequency_eV": 3.33, "highest_plasma_frequency_eV": 4.08, "resistivity_times_mean_free_path_along_best_axis_1e-16_ohm_m2": 14.7, "resistivity_times_mean_free_path_along_worst_axis_1e-16_ohm_m2": 21.4, "spin_polarisation_of_current_percent": 41}, "structure": {"cell": {"a": 13.991, "b": 4.032, "c": 6.29, "beta": 106.64}, "sites": [["Fe", "4i", 0.2786, 0, 0.347], ["Pd", "4i", 0.1027, 0, 0.4729], ["Pd", "4i", 0.1831, 0, 0.924], ["Pd", "4i", 0.3437, 0, 0.7735], ["Pd", "4i", 0.4543, 0, 0.274], ["Bi", "2a", 0, 0, 0]], "relaxed_in": "r²SCAN", "starting_structure": "a calculated one from the Alexandria database"}, "ground_state": {"method": "r²SCAN", "program": "dft", "energy_above_hull_meV_per_atom": 20, "magnetic_order": "ferromagnetic"}, "notes_on_the_results": {"notes": ["The plasma frequency is 4.08 eV at 11° from c, 3.46 along b and 3.33 at 11° from the normal to the bc plane, with a root mean square of 3.64.", "The resistivity times λ is 14.7 × 10⁻¹⁶ Ω m² at 12° from c, 16.3 along b and 21.4 at 12° from the normal to the bc plane, with a harmonic mean of 17.0.", "The mean plasma frequency is 3.06 eV for the majority spin and 1.98 eV for the minority spin, which add in squares. In these sums the two spins have 0.15 and 0.38 states per eV and atom, with root-mean-square velocities of 6.15 and 2.46 × 10⁵ m/s. With one relaxation time, the current's spin polarisation is 41%, in favour of the majority spin."]}, "run_times": {"this_property": ["r²SCAN single point with band energies, 37 runs (11 atoms, 576 k-points, spin-polarised): from 49 s (bands at 336 k-points) to 2.2 min (bands at 368 k-points) on 16 vCPUs (Intel Xeon), summing to 47 min.", "BoltzTraP2, band interpolation and Boltzmann transport, 4 runs (11 atoms, 13 bands): from 8 s (128 irreducible k-points) to 48 s (2,691 irreducible k-points) on 4 vCPUs (AMD EPYC), summing to 79 s.", "BoltzTraP2, band interpolation and Boltzmann transport (11 atoms, 13 bands, 7,352 irreducible k-points): 2.3 min on 32 vCPUs (AMD EPYC).", "Together these used 14 vCPU-hours."]}}